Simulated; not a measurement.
{"formula": "HgTe", "space_group": "P3_221", "property": "point defect", "of": {"defect": "Te vacancy"}, "method": {"name": "DD-RSH-CAM supercell at one k-point, with the atoms held where r²SCAN+rVV10 left them after a search in PBEsol, and corrected for its size", "program": "VASP 6.6.1, with our DFT code for the band gap and the permittivities, and pydefect 0.10.1 for the correction", "known_error": "Seven anion vacancies' levels were 0.2 eV from measured ones on average."}, "notes": ["Charges from +2 to −2 were calculated, in a supercell of 54 atoms whose images lie 13.0 Å apart. There, at one mean-value k-point, away from Γ, VASP relaxed 15 defect structures with PBEsol, and then, with r²SCAN+rVV10, the best at each charge that the defect held. A relaxation stops, often at its first step in the second functional, once it is predicted to gain under 4 meV more in the first or 8 meV in the second, and that gain is counted. One that runs out of steps may have up to 50 meV left. The size correction (after Kumagai and Oba) uses a static permittivity of 28 to 42 by axis.", "The remaining notes are on the crystal's structure and ground state.", "Without spin–orbit coupling, a narrow gap in r²SCAN+rVV10 of a compound of Sb, Te, Hg or Tl can be too wide as well as too narrow."], "caution": "Some of these results are doubtful; see the notes after them.", "values": {"host_band_gap_eV": 0.94, "stable_charges": null, "transition_levels": [{"charges": "+2/0", "above_valence_band_eV": null, "below_conduction_band_eV": null}, {"charges": "0/-2", "above_valence_band_eV": null, "below_conduction_band_eV": null}]}, "structure": {"cell": {"a": 4.558, "c": 10.284}, "sites": [["Hg", "3a", 0.3374, 0, "2/3"], ["Te", "3b", 0.4695, 0, "1/6"]], "relaxed_in": "r²SCAN+rVV10", "starting_structure": "a calculated one from the Materials Project"}, "ground_state": {"method": "r²SCAN+rVV10", "program": "our DFT code", "energy_above_hull_meV_per_atom": 9, "magnetic_order": "none"}, "notes_on_the_results": {"notes": ["VASP then ran DD-RSH-CAM on five of the defect's structures and on the perfect cell, with the atoms held. Those are the states that were stable in r²SCAN or might become so, and the hybrid hasn't tested any other charge. The valence-band top is the perfect cell's highest level, moved by r²SCAN's step from its k-point to the true top, and the gap of 0.9 eV is DD-RSH-CAM's by our DFT code. These values leave out spin–orbit coupling, which narrows the ground state's gap by 0.04 eV. DD-RSH-CAM's share of exact exchange falls from 100% at short range to 7% at long range, which is the inverse of the crystal's electronic permittivity, and is half way between at 0.4 Å.", "As the Fermi level rises through the gap, the defect's charge seems to go from +2 to 0, then −2. (+2/0) isn't settled: at a charge of +1, not every starting structure settled in the search for a distortion that traps its electron. Whatever that state's energy, the charges +2 and 0 cross 0.31 eV above the valence-band top and 0.63 eV below the conduction-band bottom. The charge of 0 may not be stable at all, since the state at a charge of +1 may lie lower. (0/−2) isn't settled, and came out 0.82 eV above the valence-band top and 0.12 eV below the conduction-band bottom. It takes more than one electron at once, but there the charge −1 lies 0.07 eV higher, so near that a negative U isn't shown.", "Counting from the valence-band top, the study from r²SCAN+rVV10's energies, in HSE06's gap of 1.0 eV, has (+2/0) unsettled at 0.19 eV; (0/−2) at 0.72 eV. That puts (0/−2) 0.24 eV below HSE06's conduction-band bottom.", "At a charge of +2, one Hg atom nearby moves 1.0 Å away from the site, and then has 3 Te at 2.76 to 2.84 Å, while 2 other Hg atoms move 0.6 to 0.9 Å away from the site. At a charge of 0, one Hg atom nearby moves 2.0 Å towards the site, and then has 3 Hg at 3.04 to 3.67 Å and 1 Te at 3.70 Å. At a charge of −2, one Hg atom nearby moves 3.0 Å, into the empty site, and then has 4 Hg at 2.84 to 3.30 Å.", "That near the conduction-band bottom, and at so high a charge, (0/−2) may not lie in the gap at all, given the error of the correction for the cell's size. Not every starting structure settled in the search for a distortion that traps an electron at a charge of +2, so a lower state at a charge of +1 may have been missed.", "These further numbers aren't settled. By DD-RSH-CAM's own states, at +2, +1, 0, −1 and −2, (+2/+1) lies 0.10 eV inside the conduction band. The energy of so spread an electron depends on the cell. At its one k-point, the perfect crystal's lowest empty level lies 0.60 eV above the conduction-band bottom, and the electron gains up to 0.11 eV by exchange with itself.", "At a charge of −2 it has in effect become Hg on Te's site beside a vacancy of Hg. No barrier to that change was calculated, so a plain vacancy may persist, with other levels. Only the nearest neighbours are listed, so longer bonds may be left out.", "The remaining notes are on the crystal's structure and ground state.", "The crystal lies 9 meV per atom above another structure of this formula, a measured one (COD 1537778) in space group F-43m."]}, "run_times": {"this_property": ["Our DFT code, r²SCAN DFPT permittivity and Born charges with their ground state (6 atoms, 144 k-points, 576-point k-mesh for the density and further k-points of its own for the field's response): 2.8 min on 4 vCPUs (Intel Xeon Gold 6455B).", "Our DFT code, RPA@r²SCAN dielectric matrix at one q-point with its ground state (6 atoms, 4 k-points, 772 empty bands, 150 eV screening cutoff): 10 s on 16 vCPUs (AMD EPYC).", "Our DFT code, DD-RSH-CAM single point (6 atoms, 108 k-points): 52 s on 16 vCPUs (AMD EPYC).", "Our DFT code, DD-RSH-CAM's screened stand-in single point with band energies (6 atoms, 108 k-points, bands at 4 k-points): 86 s on 16 vCPUs (AMD EPYC).", "Our DFT code, r²SCAN single point, 2 runs (6 atoms): 9 s (75 k-points) and 18 s (243 k-points) on 4 vCPUs (Intel Xeon Platinum 8488C).", "Our DFT code, r²SCAN single point with band energies, 3 runs (6 atoms, 144 k-points): from 12 s (bands at 18 k-points) to 29 s (bands at 113 k-points) on 4 vCPUs, summing to 59 s.", "Our DFT code, HSE06 single point with band energies (6 atoms, 108 k-points, bands at 4 k-points): 56 s on 16 vCPUs (AMD EPYC).", "Our DFT code, r²SCAN DFPT Γ-point phonons, permittivity and Born charges with their ground state (6 atoms, 144 k-points, 576-point k-mesh for the density and further k-points of its own for the field's response): 76 s on 16 vCPUs (AMD EPYC).", "pydefect, finite-size charge corrections, 19 runs: 2 to 3 s each on 4 vCPUs, summing to 48 s.", "Its runs, timed or not, include those on the perfect crystal, and the semilocal search for the defect's structures."]}}